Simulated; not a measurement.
{"property": "adsorption energy", "adsorbate": "ZnEt2", "adsorbate_name": "diethylzinc", "adsorbate_formula": "C4H10Zn", "surface": "bare Cu₂O(111)", "series": ["Adsorption of ZnEt2 on bare oxides, changing the oxide"], "definition": "The energy of the slab with one adsorbate, less those of the relaxed clean slab and the free adsorbate, so that a negative one means binding. It has no zero-point, thermal or spin–orbit term.", "method": "Plane-wave PAW DFT, with a dipole correction and Gaussian smearing of 0.01 eV, extrapolated to none. r²SCAN+rVV10 relaxed the slabs at a cutoff of 570 eV with the Γ point. rev-vdW-DF2, RPBE-D3, HSE06-D3 and ωB97M-V are self-consistent single points on those structures, at 510 eV (570 for ωB97M-V). D3 is the dftd3 library's, with zero damping for RPBE and Becke–Johnson damping for HSE06. The free adsorbate is in a box, at Γ, relaxed from a conformer that the learned potential OrbMol chose. The DFT code's cutoffs are the middle of a smooth edge, and its single points have its search for lower electronic states. The slab's runs have no spin, and that with the adsorbate was tested for a magnetic state.", "slab": "The slab was cut from the bulk crystal, with 4 trilayers, of which the lowest 2 are held. Its back is bare and relaxed. Its cell has 32 O and 64 Cu, and one adsorbate on one side, which is 0.81 per nm².", "search": "The learned potential PET-MAD with D3 and another learned potential proposed poses from 240 starts and 48 further moves. DFT took a few steps in 10 trials, and went on to relax 4. The search was for the whole molecule, and didn't look for its reactions, whose products may lie much lower. Starts were put in contact, so a barrier may lie between the gas and a structure here.", "known_errors": "Against 25 measured energies of small molecules on bare MgO, TiO₂ and ZnO, r²SCAN+rVV10 passed our check. It missed them by 0.12 eV on average (20% of their mean), always binding too strongly, and changes between like cases by 0.08 eV (23%). The other methods' errors in the energies were 9% in rev-vdW-DF2, 17% in RPBE-D3, 24% in HSE06-D3 and 19% in ωB97M-V. None of those adsorbates had Zn, so this case counts as unchecked. In 76 adsorptions of molecules on silicon and, less often, its oxide and nitride, mostly weak ones, the mean differences from our values corrected to CCSD(T) were 8% (0.05 eV) for r²SCAN+rVV10, 10% for rev-vdW-DF2, 12% for ωB97M-V, 15% for RPBE-D3 and 17% for HSE06-D3. In 70 random cases, two searches that were at least as thorough as this one differed by over 0.05 eV in five (by up to 1.2 eV, or about 50%), and in a sixth only one of them found a minimum with the molecule whole. So a lower structure is missed in a few per cent or more. In 25 cases, 1.3 to 2 times the area moved the energy by 0.02 eV on average (1%), and 0.19 at most. In 27 cases on nine crystalline faces, a slab half as thick again moved it by 0.01 eV on average (1%) and 0.08 at most, but on rutile TiO₂(110) the thickness moved it by up to 0.3 eV (12%).", "notes": ["This is the stoichiometric face, whose singly bonded Cu have sunk sideways, 1.6 Å from their sites, and move easily. A face without them may be more stable, and wasn't tried.", "Relaxed again without the adsorbate, the slab ended 0.11 eV below its first form in r²SCAN+rVV10, and the energies count from that lower one. The search was then made again on the lowered slab, and its counts are of that second one."], "adsorption_energy_eV": {"r²SCAN+rVV10": -1.98, "rev-vdW-DF2": -1.5, "RPBE-D3": -1.82, "HSE06-D3": -2.04, "ωB97M-V": -1.9}, "agreement": "The 5 functionals agree on the sign. They span 0.54 eV, or 27% of r²SCAN+rVV10's value.", "lower_product_from_another_start": {"about": "So in r²SCAN+rVV10 the whole adsorbate is at best metastable. The barrier to this wasn't calculated and may be high, and other products may lie lower.", "binding": "It is split into C2H5Zn (bonded to the surface's Cu and O) and C2H5O (with O from the slab, with no bond to the surface). Within the adsorbate 1 Zn–C bond opened. Within the slab 4 Cu–O bonds opened and 1 Cu–O bond formed.", "energy_from_the_same_zero_eV": {"r²SCAN+rVV10": -2.6, "rev-vdW-DF2": -2.24, "RPBE-D3": -2.66, "HSE06-D3": -2.71, "ωB97M-V": -2.39}}, "log10_of_the_desorption_rate_per_s": {"about": "Only an estimate, which takes the binding energy for the barrier. Its prefactor of 1e16 per second is assumed, and could be off by two or three powers of ten. Each 0.1 eV of error in the energy is about another, and r²SCAN+rVV10 mostly binds too strongly, so the true rate is probably higher, and may lie outside the range. A reaction may come first.", "150 °C": {"r²SCAN+rVV10": -8, "range_over_the_functionals": [-8, -2]}, "300 °C": {"r²SCAN+rVV10": -1, "range_over_the_functionals": [-2, 3]}}, "in_r²SCAN+rVV10": {"geometry": {"about": "A bond here is a distance within 0.4 Å of the sum of two covalent radii, or 0.3 Å with H.", "binding": "Its Zn is bonded to 2 Cu and 1 O of the surface; 1 of its C is bonded to 1 Cu of the surface.", "bonds_to_the_surface": {"adsorbate Zn (which had bonds to 2 C) to surface Cu (which had bonds to 1 O)": {"ang": [2.42], "bond_index_ICOBI": [0.13]}, "adsorbate C (which had bonds to 1 C, 2 H and 1 Zn) to surface Cu (which had bonds to 1 O)": {"ang": [1.98], "bond_index_ICOBI": [0.46]}, "adsorbate Zn (which had bonds to 2 C) to surface Cu (which had bonds to 2 O)": {"ang": [2.51], "bond_index_ICOBI": [0.06]}, "adsorbate Zn (which had bonds to 2 C) to surface O (which had bonds to 3 Cu)": {"ang": [2.17], "bond_index_ICOBI": [0.11]}}, "height_of_its_lowest_Zn_over_the_outermost_O_ang": 1.22, "its_most_changed_bonds_free_and_adsorbed_ang": {"Zn–C": [[1.93, 2.174], [1.93, 1.961]], "C–H": [[1.092, 1.111], [1.096, 1.107], [1.096, 1.105], [1.096, 1.095]]}, "angles_free_and_adsorbed_deg": {"at its bonded Zn": [[179.8], [134.7]]}, "largest_move_in_the_slab_but_for_H_ang": {"Cu": 1.14}, "shortest_distance_to_its_periodic_images_ang": 5.23}, "parts_of_the_energy_eV": {"straining_the_slab": 0.67, "straining_the_adsorbate": 1.26, "between_its_periodic_images_without_the_slab": 0.0, "joining_the_two_in_those_shapes": -3.91}, "rVV10's_term_within_the_whole_eV": -0.54, "bader_charges_e": {"net_on_the_adsorbate's_atoms": 0.15, "at_its_closest_bonds_before_and_after": {"adsorbate C (which had bonds to 1 C, 2 H and 1 Zn)": [-0.31, -0.37], "surface Cu (which had bonds to 1 O)": [0.33, 0.44], "surface Cu (which had bonds to 2 O)": [0.61, 0.54], "adsorbate Zn (which had bonds to 2 C)": [0.78, 0.85]}}, "dipole_of_the_free_adsorbate_debye": 0.04, "shift_of_the_vacuum_level_on_adsorption_eV": -0.4, "other_relaxed_structures": [{"binding": "Its Zn is bonded to 2 Cu and 1 O of the surface; 2 of its C are each bonded to 1 Cu of the surface; 2 of its H are each bonded to 1 Cu of the surface.", "closest_bonds": ["adsorbate Zn (which had bonds to 2 C) to surface Cu (which had bonds to 1 O), 2.44 Å", "adsorbate C (which had bonds to 1 C, 2 H and 1 Zn) to surface Cu (which had bonds to 1 O), 2.00 Å"], "energy_from_the_same_zero_eV": -1.96}, {"binding": "Its Zn is bonded to 3 Cu of the surface; 1 of its C is bonded to 1 Cu of the surface.", "closest_bonds": ["adsorbate Zn (which had bonds to 2 C) to surface Cu (which had bonds to 1 O), 2.36 Å", "adsorbate C (which had bonds to 1 C, 2 H and 1 Zn) to surface Cu (which had bonds to 1 O), 1.98 Å"], "energy_from_the_same_zero_eV": -1.9}], "structure": {"about": "In Å, from the slab's nearest atom, with z along the outward normal.", "cell_ang": [[11.965, 0.0, 0.0], [-5.982, 10.362, 0.0], [0.0, 0.0, 33.0]], "adsorbate": ["Zn 0.87 1.60 1.60", "C 0.61 -1.20 2.70", "C -0.29 -0.21 1.95", "H 0.12 -1.57 3.61", "H 0.85 -2.06 2.08", "H 1.56 -0.75 2.99", "H -0.69 0.55 2.65", "H -1.23 -0.71 1.64", "C 2.29 4.09 2.26", "C 2.19 2.61 2.64", "H 1.33 4.61 2.34", "H 3.02 4.63 2.87", "H 2.61 4.21 1.20", "H 3.16 2.12 2.52", "H 1.93 2.52 3.70"], "nearest_atoms_of_the_slab": ["Cu 0.00 0.00 0.00", "O -0.23 2.98 0.35", "Cu 3.67 5.21 -0.41", "Cu 1.33 2.63 -0.64", "Cu 1.66 -2.31 -0.36", "O -3.19 -2.21 0.44", "Cu -1.61 -2.76 -0.25", "Cu 4.66 2.92 -0.26", "Cu -3.35 -0.55 -0.27", "O 3.11 2.01 -0.65", "O 3.15 -1.50 0.28", "O 0.11 -3.28 -0.62", "Cu -0.40 4.69 -0.26", "Cu -1.77 2.19 -0.21", "Cu 3.12 0.19 -0.33", "O 2.72 5.26 -2.06", "O -3.29 1.26 -0.66", "Cu 1.30 7.35 -0.16", "O 6.16 3.61 0.47", "O -0.15 0.06 -1.88", "Cu 0.13 -5.07 -0.19", "O -0.25 6.48 -0.65"]}}, "orbital_levels_from_the_vacuum_eV": {"about": "A thin slab's edges differ from a thick crystal's, and may be those of either face. An empty level within 1.2 eV of the vacuum is left out.", "r²SCAN+rVV10": {"free_adsorbate": {"highest_filled": -5.64}, "clean_slab_on_the_mesh": {"highest_filled": -5.04, "lowest_empty": -4.18}, "with_the_adsorbate_on_the_mesh": {"highest_filled": -4.63, "lowest_empty": -3.73, "shares_of_those_on_the_adsorbate": [0.0, 0.01]}}, "HSE06": {"free_adsorbate": {"highest_filled": -6.17}, "clean_slab_on_the_mesh": {"highest_filled": -5.63, "lowest_empty": -3.61}, "with_the_adsorbate_on_the_mesh": {"highest_filled": -5.32, "lowest_empty": -3.25, "shares_of_those_on_the_adsorbate": [0.01, 0.02]}}}, "runs_below": "They are those on the slab with its adsorbate, and any that ran out of memory. The references' had like inputs, and are left out with their warnings. The first steps were stopped after six on purpose, which the DFT code can call a failure.", "run_times": ["run in the DFT code that needed more memory, 11 runs: 34 to 886 s each on 8 vCPUs (AMD EPYC, Intel Xeon).", "relaxations with a learned potential, and not DFT, 2 runs (111 atoms): 44 to 63 s each on one shared H100.", "search for poses with the learned potential PET-MAD-S 1.6.0 and D3, 2 runs (111 atoms): 1,042 to 1,189 s each on 16 vCPUs (AMD EPYC, Intel Xeon).", "r²SCAN+rVV10 first steps from several poses in the DFT code, 7 runs (111 atoms): 233 to 633 s each on 8 vCPUs (AMD EPYC).", "r²SCAN+rVV10 relaxation, 9 runs (111 atoms): 123 to 924 s each on 8 vCPUs (AMD EPYC, Intel Xeon).", "r²SCAN+rVV10 single point, 7 runs (111 atoms): 133 to 826 s each on 16 vCPUs (AMD EPYC, Intel Xeon).", "rev-vdW-DF2 and RPBE single points, 2 runs (111 atoms): 56 to 59 s each on 8 vCPUs (AMD EPYC).", "HSE06 single point, 2 runs (111 atoms): 703 to 744 s each on 8 vCPUs (AMD EPYC).", "ωB97M-V single point, 2 runs (111 atoms): 1,994 to 2,448 s each on 16 vCPUs (Intel Xeon)."]}